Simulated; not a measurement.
{"formula": "ZrNiBi", "space_group": "Cmcm", "property": "relaxed structure and formation energy", "method": {"name": "r²SCAN+rVV10", "program": "dft", "known_error": "On layered crystals in our tests, it missed measured formation enthalpies by 0.08 eV per atom and volumes by 1.9% on average. Its competing phases and elements may have used any of our builds. Put on one zero, their energies agreed within 0.13 meV per atom in nine of ten, but about one magnetic run in fifty ended in another state."}, "notes": ["A learned potential took the relaxation's first steps, and DFT finished it. No distortion of lower symmetry was looked for, except any that an order of spins or orbitals brings, so the crystal may be unstable against one.", "The values with spin–orbit coupling rest on a further run, with no atom moved. All the others leave it out.", "The hull is built from a list of measured and predicted phases of these elements, in the same method. Most of those were relaxed by a learned potential and then loosely by DFT, which in a few left the potential's cell as it was.", "In our tests the cohesive energies of 22 transition metals missed by 0.4 eV per atom on average, and a compound carries its elements' errors in proportion.", "Without spin–orbit coupling, which lowers free atoms of Tl, Pb, Bi and Po, the cohesive energy is too high.", "The states at the Fermi level are averaged over about 0.1 eV."], "values": {"formation_energy_eV_per_atom": -0.415, "energy_above_hull_meV_per_atom": 52, "cohesive_energy_eV_per_atom": 4.89, "band_gap_eV": 0.0, "states_at_fermi_level_per_eV_per_atom": 0.55, "unenhanced_sommerfeld_coefficient_mJ_per_K2_per_mol_of_atoms": 1.29, "density_g_per_cm3": 9.08, "volume_Å3_per_atom": 21.89, "magnetic_order": "none", "formation_energy_with_spin_orbit_eV_per_atom": -0.409, "band_gap_with_spin_orbit_eV": 0.0, "states_at_fermi_level_with_spin_orbit_per_eV_per_atom": 0.53, "dimensions_of_bonding": 2, "is_polar": false, "nearest_neighbours_Å": {"Ni–Ni": 2.44, "Zr–Ni": 2.68, "Ni–Bi": 2.72}, "neighbours": {"Zr": "6 Ni (2 at 2.68 and 4 at 2.70 Å), 4 Bi at 3.27 Å and 2 Zr at 3.28 Å", "Ni": "2 Ni at 2.44 Å, 6 Zr (2 at 2.68 and 4 at 2.70 Å) and 1 Bi at 2.72 Å", "Bi": "1 Ni at 2.72 Å, 4 Zr at 3.27 Å and 2 Bi at 3.28 Å"}, "lowest_mixture_of_other_formulas": [{"formula": "Zr3Ni4Bi4", "space_group": "I-42m", "share_of_atoms": 0.715, "formation_energy_eV_per_atom": -0.447, "structure_is_from": "OQMD"}, {"formula": "Zr5NiBi3", "space_group": "P6_3/mcm", "share_of_atoms": 0.22, "formation_energy_eV_per_atom": -0.539, "structure_is_by_analogy": true}, {"formula": "ZrNi3", "space_group": "P6_3/mmc", "share_of_atoms": 0.065, "formation_energy_eV_per_atom": -0.443, "structure_is_from": "the Materials Project"}], "energy_above_that_mixture_meV_per_atom": 52}, "structure": {"cell": {"a": 3.278, "b": 19.91, "c": 4.024}, "sites": [["Zr", "4c", 0, 0.0716, 0.25], ["Ni", "4c", 0, 0.4653, 0.25], ["Bi", "4c", 0, 0.3289, 0.25]], "relaxed_in": "r²SCAN+rVV10", "before_relaxation": {"source": "a calculated one from the Alexandria database", "space_group": "Cmcm", "cell": {"a": 3.364, "b": 20.278, "c": 3.999}, "sites": [["Zr", "4c", 0, 0.071, 0.25], ["Ni", "4c", 0, 0.4649, 0.25], ["Bi", "4c", 0, 0.3292, 0.25]]}}, "notes_on_the_results": {"notes": ["The strongest bonds, judged by their lengths, form layers, and the shortest contact between those is Bi–Bi at 4.07 Å.", "The formation energy is relative to ω-Zr (lower in r²SCAN+rVV10 than its usual form), ferromagnetic fcc Ni and rhombohedral Bi.", "Another structure of this formula, one from Alexandria in space group Pmma, lies 2 meV per atom above the crystal, which counts as a tie, and has nearly the same volume.", "Another structure of this formula, one from the Materials Project in space group F-43m, lies 29 meV per atom above the crystal.", "No lower state came from starting with parallel or opposed spins."]}, "run_times": {"relaxation_and_ground_state": ["The learned potential PET-OMat, first guess at the structure, which DFT may not use (6 atoms): 9 s on 4 vCPUs (Intel Xeon).", "r²SCAN+rVV10 single point, 7 runs (6 atoms): from 11 s (336 k-points, light settings) to 31 s (336 k-points, spin-polarised, light settings) on 4 vCPUs (Intel Xeon), summing to 2.2 min.", "r²SCAN+rVV10 single point, 4 runs (12 atoms, spin-polarised, light settings): from 9 s (168 k-points) to 24 s (192 k-points) on 16 vCPUs (AMD EPYC), summing to 52 s.", "r²SCAN+rVV10 relaxation, 2 runs (6 atoms): 10 s (720 k-points, 6 steps) and 27 s (384 k-points, 7 steps) on 16 vCPUs.", "r²SCAN+rVV10 single point with band energies (6 atoms, 400 k-points, bands at 292 k-points): 7 s on 16 vCPUs (AMD EPYC).", "r²SCAN+rVV10 single point with density of states (6 atoms, 189 k-points, 1,512-point k-mesh for the density of states): 11 s on 16 vCPUs (Intel Xeon).", "r²SCAN+rVV10+SOC single point with density of states (6 atoms, 189 k-points, 1,512-point k-mesh for the density of states): 16 s on 16 vCPUs (AMD EPYC).", "Together these used 42 vCPU-minutes."]}}